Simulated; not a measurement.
{"formula": "HfF4", "space_group": "P4_2/m", "property": "elastic stiffness", "method": {"name": "r²SCAN, from the stresses under strains of about 1% with the atoms relaxed, at 0 K", "program": "dft", "known_error": "In our tests of r²SCAN on semiconductors and insulators without moments, the bulk modulus was typically 6% from the measured one (167 crystals), and the shear modulus 4%, mostly too high (57)."}, "notes": ["The constants are the independent ones, in Voigt's notation, with x along a and y in the plane of a and b.", "The first three moduli are a polycrystal's, as Hill's means of Reuss's and Voigt's bounds, and they give the sound speeds and the Debye temperature. The hydrostatic bulk modulus is a single crystal's, in the limit of zero pressure. The minimum conductivity is Cahill's estimate of what vibrations alone would carry in the same solid fully disordered, at high temperature, and isn't the crystal's.", "An elastically stable crystal can still have unstable vibrations.", "The values leave out spin–orbit coupling.", "The remaining notes are on the crystal's structure and ground state.", "The gap of a halide in r²SCAN is typically 25 to 35% too narrow, by our tests."], "caution": "Some of these results are doubtful; see the notes after them.", "structure": {"cell": {"a": 7.867, "c": 7.681}, "sites": [["Hf", "8k", 0.1805, 0.3174, 0.2302], ["F", "4i", 0, 0.5, 0.2986], ["F", "4j", 0.1645, 0.4615, 0], ["F", "4j", 0.2084, 0.1717, 0], ["F", "4j", 0.3182, 0.8049, 0], ["F", "8k", 0.0597, 0.7885, 0.193], ["F", "8k", 0.2967, 0.5629, 0.2873]], "relaxed_in": "r²SCAN", "starting_structure": "a calculated one from the Materials Cloud three-dimensional crystals database, as copied in the data set Massive Atomic Diversity"}, "values": {"bulk_modulus_GPa": 114, "shear_modulus_GPa": 63.8, "young_modulus_GPa": 161, "poisson_ratio": 0.26, "elastically_stable": true, "elastic_constants_GPa": {"C11": 266, "C12": 46.8, "C13": 18.0, "C33": 329, "C44": 27.7, "C66": 76.2, "C16": 10.0}, "density_g_per_cm3": 7.11, "hydrostatic_bulk_modulus_GPa": 114, "bulk_modulus_bounds_GPa": [114, 114], "shear_modulus_bounds_GPa": [49.4, 78.2], "universal_anisotropy_index": 2.9, "bulk_over_shear_modulus": 1.79, "young_moduli_along_x_y_z_GPa": [256, 256, 327], "linear_compressibilities_along_x_y_z_per_TPa": [3.04, 3.04, 2.71], "longitudinal_sound_speed_km_per_s": 5.29, "transverse_sound_speed_km_per_s": 2.99, "mean_sound_speed_km_per_s": 3.33, "debye_temperature_K": 435, "minimum_lattice_thermal_conductivity_W_per_m_K": 1.2}, "measured": ["Measured on HfF4 (monoclinic, C2/c): density 7.13 g/cm³.", "Measured on HfF4 (monoclinic, C2/c): density 7.1 g/cm³ (298 K)."], "ground_state": {"method": "r²SCAN", "program": "dft", "energy_above_hull_meV_per_atom": 0, "magnetic_order": "none"}, "notes_on_the_results": {"notes": ["The crystal is so anisotropic that its polycrystal's shear modulus, and what follows from that, is only a rough guide."]}, "run_times": {"this_property": ["r²SCAN relaxation in a fixed cell for the elastic constants, 5 runs (40 atoms, 36 k-points): from 13 s (1 step) to 49 s (5 steps) on 16 vCPUs (AMD EPYC), summing to 2.9 min."]}}